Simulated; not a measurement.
{"formula": "C6H13O3PSe", "space_group": "Cc", "property": "band gap", "method": {"name": "HSE06, without phonons or spin–orbit coupling, but for the values that name the coupling", "program": "dft", "known_error": "In our tests on crystals of molecules or rare-gas atoms, HSE06's gap was 2 to 4.6 eV narrower than our G₀W₀'s and 3.8 narrower than one measured band gap, though 0.3 above one edge of absorption."}, "notes": ["HSE06's band edges were sought on its k-mesh, at points where the ground state's bands lie at or near their edges, and where its own levels pointed to a narrower gap. So a place that symmetry doesn't fix is usually taken from those bands, and is only rough.", "Coordinates of k are in the reciprocal axes of the conventional cell."], "structure": {"cell": {"a": 9.184, "b": 9.3, "c": 11.185, "beta": 100.69}, "sites": [["C", "4a", 0, 0.0193, 0], ["C", "4a", 0.0265, 0.4646, 0.275], ["C", "4a", 0.0897, 0.0627, 0.607], ["C", "4a", 0.1027, 0.1189, 0.9459], ["C", "4a", 0.3751, 0.3963, 0.5413], ["C", "4a", 0.437, 0.4111, 0.9007], ["H", "4a", 0.0252, 0.1522, 0.3729], ["H", "4a", 0.0183, 0.127, 0.6536], ["H", "4a", 0.0528, 0.4449, 0.8367], ["H", "4a", 0.039, 0.1865, 0.8755], ["H", "4a", 0.1245, 0.3994, 0.2729], ["H", "4a", 0.1728, 0.1322, 0.5777], ["H", "4a", 0.1845, 0.0571, 0.9078], ["H", "4a", 0.3009, 0.4704, 0.5765], ["H", "4a", 0.3119, 0.3368, 0.4648], ["H", "4a", 0.3594, 0.3387, 0.9334], ["H", "4a", 0.3777, 0.468, 0.821], ["H", "4a", 0.4182, 0.3195, 0.613], ["H", "4a", 0.4382, 0.1005, 0.7996], ["P", "4a", 0.2716, 0.1537, 0.1587], ["O", "4a", 0.1662, 0.0358, 0.1995], ["O", "4a", 0.1822, 0.2189, 0.0364], ["O", "4a", 0.3138, 0.2632, 0.2536], ["Se", "4a", 0.4627, 0.0364, 0.1079]], "relaxed_in": "r²SCAN+rVV10", "starting_structure": "a measured one from the Crystallography Open Database"}, "values": {"band_gap_eV": 5.45, "gap_type": "direct", "valence_top_at": "near k = (0.21, 0, −0.13)", "conduction_bottom_at": "near k = (0.21, 0, −0.13)", "least_direct_gap_eV": 5.45, "band_gap_with_spin_orbit_eV": 5.44}, "ground_state": {"method": "r²SCAN+rVV10", "program": "dft", "energy_above_hull_meV_per_atom": 116, "band_gap_eV": 4.52, "magnetic_order": "none"}, "notes_on_the_results": {"notes": ["The valence bands are as high at a point near k = (0, 0.33, 0), to within 0.01 eV.", "The gap with spin–orbit coupling is HSE06's, less the 0.01 eV that the coupling takes from the gap in r²SCAN on this structure."]}, "run_times": {"this_property": ["HSE06 single point with band energies (48 atoms, 12 k-points, bands at 5 k-points): 35 s on 16 vCPUs (AMD EPYC).", "r²SCAN single point, 2 runs (48 atoms): 8 s (24 k-points) and 17 s (96 k-points) on 16 vCPUs (AMD EPYC).", "r²SCAN single point with band energies, 4 runs (48 atoms, 24 k-points): from 10 s (bands at 10 k-points) to 20 s (bands at 52 k-points) on 16 vCPUs (AMD EPYC), summing to 55 s.", "r²SCAN+SOC single point with band energies (48 atoms, 24 k-points, with a search for the band edges over many further k-points): 1.9 min on 16 vCPUs (AMD EPYC).", "Together these used 60 vCPU-minutes.", "Of these, the runs added for a study of the band edges with spin–orbit coupling (methods run: r²SCAN, r²SCAN+SOC) used 51 vCPU-minutes.", "A calculation may also rest on runs that weren't added for it."]}}